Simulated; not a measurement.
{"formula": "Y10Si3Sb3", "space_group": "P-62m", "property": "relaxed structure and formation energy", "method": {"name": "r²SCAN", "program": "dft", "known_error": "On alloys and other crystals with few anions or none in our tests, it missed measured formation enthalpies by 0.05 eV per atom and volumes by 1.5% on average. Its competing phases and elements may have used any of our builds. Put on one zero, their energies agreed within 0.13 meV per atom in nine of ten, but about one magnetic run in fifty ended in another state."}, "notes": ["A learned potential took the relaxation's first steps, and DFT finished it. No distortion of lower symmetry was looked for, except any that an order of spins or orbitals brings, so the crystal may be unstable against one.", "The values with spin–orbit coupling rest on a further run, with no atom moved. All the others leave it out.", "The hull is built from a list of measured and predicted phases of these elements, in the same method. Most of those were relaxed by a learned potential and then loosely by DFT, which in a few left the potential's cell as it was.", "In our tests the cohesive energies of 22 transition metals missed by 0.4 eV per atom on average, and a compound carries its elements' errors in proportion.", "The states at the Fermi level are averaged over about 0.1 eV.", "A label such as Y1 counts that element's sites, in the structure's order.", "The formation energy is relative to hcp Y (ferromagnetic in r²SCAN, unlike the real metal; the moments lower that metal by about 40 meV per Y atom), diamond Si and rhombohedral Sb.", "Our list of phases has no other structure of this formula, so none was compared."], "structure": {"cell": {"a": 8.709, "c": 6.39}, "sites": [["Y", "3f", 0.2453, 0, 0], ["Y", "3g", 0.7564, 0, 0.5], ["Y", "4h", "1/3", "2/3", 0.24], ["Si", "3f", 0.6118, 0, 0], ["Sb", "3g", 0.3941, 0, 0.5]], "relaxed_in": "r²SCAN", "before_relaxation": {"source": "a guess, made by putting other elements into another crystal's structure, and relaxing or resizing it with learned potentials", "space_group": "P-62m", "cell": {"a": 8.714, "c": 6.367}, "sites": [["Y", "3f", 0.2445, 0, 0], ["Y", "3g", 0.7559, 0, 0.5], ["Y", "4h", "1/3", "2/3", 0.2402], ["Si", "3f", 0.611, 0, 0], ["Sb", "3g", 0.3948, 0, 0.5]]}}, "values": {"formation_energy_eV_per_atom": -0.924, "energy_above_hull_meV_per_atom": 33, "cohesive_energy_eV_per_atom": 4.85, "band_gap_eV": 0.0, "states_at_fermi_level_per_eV_per_atom": 0.62, "unenhanced_sommerfeld_coefficient_mJ_per_K2_per_mol_of_atoms": 1.45, "density_g_per_cm3": 5.3, "volume_Å3_per_atom": 26.23, "magnetic_order": "none", "formation_energy_with_spin_orbit_eV_per_atom": -0.924, "band_gap_with_spin_orbit_eV": 0.0, "states_at_fermi_level_with_spin_orbit_per_eV_per_atom": 0.62, "dimensions_of_bonding": 3, "is_polar": false, "nearest_neighbours_Å": {"Y–Si": 2.96, "Y–Sb": 3.0, "Y–Y": 3.07}, "neighbours": {"Y1": "3 Si (2 at 2.96 and 1 at 3.19 Å), 2 Sb at 3.45 Å and 10 Y (4 at 3.69, 2 at 3.70 and 4 at 3.84 Å)", "Y2": "3 Sb (2 at 3.00 and 1 at 3.16 Å), 2 Si at 3.43 Å and 10 Y (2 at 3.67, 4 at 3.75 and 4 at 3.84 Å)", "Y3": "8 Y at 3.07 to 3.75 Å, 3 Si at 3.10 Å and 3 Sb at 3.15 Å", "Si": "9 Y at 2.96 to 3.43 Å", "Sb": "9 Y at 3.00 to 3.45 Å"}, "shortest_distances_of_other_pairs_Å": {"Si–Sb": 3.72}, "lowest_mixture_of_other_formulas": [{"formula": "Y5SiSb2", "space_group": "Pnma", "share_of_atoms": 0.75, "formation_energy_eV_per_atom": -1.015, "structure_is_by_analogy": true}, {"formula": "Y5Si3", "space_group": "P6_3/mcm", "share_of_atoms": 0.25, "formation_energy_eV_per_atom": -0.784, "structure_is_from": "the Materials Project"}], "energy_above_that_mixture_meV_per_atom": 33}, "notes_on_the_results": {"notes": ["The relaxed crystal is itself among the listed phases, one built by analogy with a form of Tb₁₀Si₃Sb₃.", "No lower state came from starting with parallel or opposed spins. The first, coarse run had moments, which died in the relaxation."]}, "run_times": {"relaxation_and_ground_state": ["The learned potential PET-MAD, first guess at the structure, which DFT may not use (16 atoms): 14 s on 4 vCPUs (AMD EPYC).", "r²SCAN single point, 3 runs (16 atoms): from 20 s (150 k-points, light settings) to 38 s (288 k-points) on 4 vCPUs (AMD EPYC), summing to 96 s.", "r²SCAN single point, 9 runs (16 atoms, 150 k-points, spin-polarised, light settings): 15 to 52 s each on 16 vCPUs (AMD EPYC), summing to 4.2 min.", "r²SCAN relaxation, 2 runs (16 atoms, 150 k-points, spin-polarised, 4 steps): 41 to 55 s each on 16 vCPUs (AMD EPYC).", "r²SCAN single point with band energies (16 atoms, 150 k-points, bands at 78 k-points): 24 s on 16 vCPUs (AMD EPYC).", "r²SCAN single point with density of states (16 atoms, 80 k-points, 640-point k-mesh for the density of states): 17 s on 16 vCPUs (AMD EPYC).", "r²SCAN+SOC single point with density of states (16 atoms, 80 k-points, 640-point k-mesh for the density of states): 50 s on 16 vCPUs (AMD EPYC).", "Together these used 2.1 vCPU-hours."]}}